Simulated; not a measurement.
{"formula": "YZnAl", "space_group": "P6_3/mmc", "property": "Raman spectrum", "method": {"name": "harmonic modes at Γ, from force constants by perturbation theory in r²SCAN", "program": "The DFT code, with our own scripts for the modes and their symmetries", "known_error": "In our tests on 8 metals, half of 23 measured Raman lines were met within 2.1%, but three were 13 to 15% off; none of those crystals had an imaginary mode at Γ."}, "notes": ["The lines' areas aren't calculated.", "The k-points can move a metal's low modes far: in our tests a denser mesh raised one by half in one metal, and made a large imaginary one real in another.", "The remaining notes are on the crystal's structure and ground state.", "A real form can lie above another if it is made at high pressure or temperature. DFT can also misrank two forms, as r²SCAN puts rutile above anatase, and hcp Co above bcc."], "caution": "Some of these results are doubtful; see the notes after them.", "structure": {"cell": {"a": 4.432, "c": 7.298}, "sites": [["Y", "2a", 0, 0, 0], ["Zn", "2c", "1/3", "2/3", 0.25], ["Al", "2d", "1/3", "2/3", 0.75]], "relaxed_in": "r²SCAN", "starting_structure": "a calculated one from the Materials Project"}, "values": {"lines_allowed_by_symmetry": 2, "strongest_line_cm-1": null, "strongest_line_percent_of_area": null, "strongest_line_efficiency_1e-9_per_cm_per_sr": null, "total_efficiency_1e-9_per_cm_per_sr": null, "lines": [{"frequency_cm-1": 122, "symmetry": "E2g", "kinetic_energy_and_motion": "Zn 83%, Al 17%"}, {"frequency_cm-1": 300, "symmetry": "E2g", "kinetic_energy_and_motion": "Al 83%, Zn 17%"}], "optical_modes_by_where_symmetry_allows_them": {"Raman": "2E2g", "infrared": "2A2u + 2E1u", "neither Raman nor infrared": "2B1g + B2u + E2u"}}, "ground_state": {"method": "r²SCAN", "program": "dft", "energy_above_hull_meV_per_atom": 9, "magnetic_order": "none"}, "notes_on_the_results": {"notes": ["In r²SCAN the crystal has no gap, so any laser would be in resonance.", "An imaginary frequency means that in r²SCAN the crystal would distort along that vibration. Moving the atoms along the vibration at 129i cm⁻¹ would lower the space group to P6_3mc.", "An imaginary mode, A2u at 129i cm⁻¹, isn't Raman-active, and so isn't among the lines.", "Its harmonic spectrum, by frozen waves, has a mode of 120i cm⁻¹ at Γ, so the crystal may distort at 0 K, and all of this is for the undistorted structure.", "The remaining notes are on the crystal's structure and ground state.", "The crystal lies 9 meV per atom above another structure of this formula, one built by analogy with a form of HoRhAl, in space group Pnma."]}, "run_times": {"this_property": ["r²SCAN DFPT Γ-point phonons with their ground state (6 atoms, 847 k-points): 1.8 min on 16 vCPUs (AMD EPYC)."]}}